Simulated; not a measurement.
{"formula": "BaAl2O4", "space_group": "P2_12_12_1", "property": "relaxed structure and formation energy", "method": {"name": "r²SCAN", "program": "dft", "known_error": "On oxides and halides in our tests, it missed measured formation enthalpies by 0.07 eV per atom and volumes by 1% on average. Its competing phases and elements may have used any of our builds. Put on one zero, their energies agreed within 0.13 meV per atom in nine of ten, but about one magnetic run in fifty ended in another state."}, "notes": ["The hull is built from a list of measured and predicted phases of these elements, in the same method. Most of those were relaxed by a learned potential and then loosely by DFT, which in a few left the potential's cell as it was.", "A label such as Al1 counts that element's sites, in the structure's order.", "The formation energy is relative to bcc Ba, fcc Al and O₂ molecules.", "The gap in r²SCAN is typically 20 to 30% too narrow, by our tests."], "structure": {"cell": {"a": 5.226, "b": 8.827, "c": 9.04}, "sites": [["Ba", "4a", 0.0042, 0.004, 0.2523], ["Al", "4a", 0.0122, 0.3086, 0.9183], ["Al", "4a", 0.0154, 0.6993, 0.9166], ["O", "4a", 0.0705, 0.5038, 0.9209], ["O", "4a", 0.1416, 0.7634, 0.7482], ["O", "4a", 0.1826, 0.7734, 0.069], ["O", "4a", 0.1855, 0.775, 0.429]], "relaxed_in": "r²SCAN", "before_relaxation": {"source": "a guess, made by putting other elements into another crystal's structure, and relaxing or resizing it with learned potentials", "space_group": "P2_1", "cell": {"a": 5.245, "b": 9.047, "c": 8.79, "beta": 91.47}, "sites": [["Ba", "2a", 0.2279, 0, 0.0135], ["Ba", "2a", 0.2475, 0.9994, 0.5022], ["Al", "2a", 0.2271, 0.6704, 0.3117], ["Al", "2a", 0.2358, 0.6685, 0.7002], ["Al", "2a", 0.2633, 0.3355, 0.1989], ["Al", "2a", 0.2693, 0.3326, 0.8074], ["O", "2a", 0.0691, 0.8105, 0.7896], ["O", "2a", 0.0747, 0.1768, 0.7789], ["O", "2a", 0.1128, 0.4936, 0.7449], ["O", "2a", 0.1676, 0.6932, 0.5056], ["O", "2a", 0.3187, 0.3521, 0.0041], ["O", "2a", 0.3705, 0.498, 0.2867], ["O", "2a", 0.4263, 0.8181, 0.267], ["O", "2a", 0.4323, 0.1793, 0.2663]]}}, "values": {"formation_energy_eV_per_atom": -3.325, "energy_above_hull_meV_per_atom": 0, "cohesive_energy_eV_per_atom": 6.27, "band_gap_eV": 4.69, "gap_is_direct": false, "least_direct_gap_eV": 4.82, "density_g_per_cm3": 4.07, "volume_Å3_per_atom": 14.89, "magnetic_order": "none", "dimensions_of_bonding": 3, "is_polar": false, "nearest_neighbours_Å": {"Al–O": 1.75, "Ba–O": 2.74}, "neighbours": {"Ba": "9 O at 2.74 to 3.35 Å [3 more O at 3.84 to 3.95 Å]", "Al1 and Al2": "4 O at 1.75 to 1.76 Å [AlO₄ tetrahedron, angles 105 to 115°]", "O1": "2 Al at 1.75 Å (160° apart) and 3 Ba (1 at 2.76, 1 at 2.98 and 1 at 3.35 Å)", "O2, O3 and O4": "2 Al at 1.75 to 1.76 Å (127 to 130° apart) and 2 Ba at 2.74 to 3.06 Å"}, "shortest_distances_of_other_pairs_Å": {"Al–Al": 3.15, "Ba–Al": 3.42}, "lowest_mixture_of_other_formulas": [{"formula": "Ba2Al6O11", "space_group": "Pnnm", "share_of_atoms": 0.543, "formation_energy_eV_per_atom": -3.328, "structure_is_by_analogy": true}, {"formula": "Ba3Al4O9", "space_group": "P-1", "share_of_atoms": 0.457, "formation_energy_eV_per_atom": -3.273, "structure_is_by_analogy": true}], "energy_above_that_mixture_meV_per_atom": -22}, "measured": ["Measured on BaAl2O4 (P63): band gap 5.8 eV (approximate).", "Measured on BaAl2O4 (P63): density 3.99 g/cm³.", "Measured on BaAl2O4 (P63): formation enthalpy -2324 kJ/mol, or -3.441 eV/atom (298 K, Kubaschewski's thermochemical tables).", "Measured on BaAl2O4 (P63): formation enthalpy -2324 kJ/mol (298 K, Kubaschewski's thermochemical tables).", "Measured on BaAl2O4 (hexagonal, P63): formation enthalpy -2324.2 kJ/mol (298 K).", "Measured on BaAl2O4 (P63): optical gap 6.5 eV (roughly, at 10 K, by ultraviolet excitation spectroscopy, on a powder).", "Measured on BaAl2O4 (P6322): volume 14.88 Å³/atom (diffraction).", "Measured on BaAl2O4 (P6322): volume 14.82 Å³/atom (diffraction)."], "notes_on_the_results": {"notes": ["DFT reaches this structure both by itself and after a learned potential has taken the relaxation's first steps. No distortion of lower symmetry was looked for, except any that an order of spins or orbitals brings, so the crystal may be unstable against one.", "The crystal's relaxation began in space group P2_1 with 28 atoms in the primitive cell, and ended within 0.03 Å of the higher symmetry of space group P2_12_12_1.", "Through its 9 O, Ba shares faces with 2 Ba, edges with 6 Al, and corners with 6 Ba and 6 Al. Through its 4 O, each Al shares edges with 3 Ba, and corners with 3 Ba and 4 Al (Al–O–Al 127 to 160°).", "Another structure of this formula, a measured one (COD 2002225) in space group P6_3, lies 2 meV per atom below the crystal, which counts as a tie, and has nearly the same volume.", "No moments survive from a start with parallel spins.", "The band gap is indirect, from a point near k = (0.4, 0, 0) to Γ. The least direct gap lies at Γ. Here k is in the reciprocal axes of the conventional cell."]}, "run_times": {"relaxation_and_ground_state": ["The learned potential PET-MAD, first guess at the structure, which DFT may not use (28 atoms): 12 s on 4 vCPUs (Intel Xeon).", "r²SCAN single point, 2 runs (28 atoms, 24 k-points, spin-polarised): 11 to 14 s each on 16 vCPUs (AMD EPYC).", "r²SCAN relaxation, 6 runs (28 atoms): from 10 s (24 k-points, 2 steps) to 22 s (90 k-points, 2 steps) on 16 vCPUs (AMD EPYC), summing to 95 s.", "r²SCAN single point with band energies, 2 runs (28 atoms, 24 k-points): 14 s (bands at 20 k-points) and 22 s (bands at 47 k-points) on 16 vCPUs (AMD EPYC).", "Together these used 42 vCPU-minutes."]}}